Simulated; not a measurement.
{"material": "Re(0001) on CdF₂(110) (fluorite structure)", "family": "metal films on oxides and halides", "design": {"metal": "Re(0001)", "substrate": "CdF2(110)"}, "interface": "Re(0001) on CdF₂(110) (fluorite structure)", "metal_structure": "hcp", "model": "A clean film on a clean face, at 0 K. It is strained to a common cell with at least six of its atoms to a layer, and never to a smaller one or a multiple of that, even where the two lattices match, so it usually meets the face at many different sites. The work of adhesion is the work to part them, or twice the metal's surface energy if that is less. The contact angle follows from it by the Young–Dupré equation.", "method": "r²SCAN+rVV10 with PAW at 450 eV, in the DFT code. The learned potential PET-MAD searched for the face's reconstruction and the film's placing, and DFT relaxed the lowest that it found, with the ceramic's lower half held and the film's outer layers rigid. There is no dipole correction. Each material's crystal and surface energy, and an insulator's band edges, were calculated once beforehand, and aren't among this design's timed runs.", "check_against_measurements": {"summary": "The work of adhesion was compared with published wetting, mostly read at second hand (Harding 1970, Ogino 1973, Li 1992, Gladkikh 2015, and others). Nearly all is of liquid drops, whose works were divided by 0.78, the median ratio of the liquids' measured tensions to the calculated surface energies. On 46 pairs, changes were 0.73 J/m² off, against 0.84 for predicting none, but changes of substrate alone were no better than predicting none, and Fe, Co and Ni on silica came out about 1 J/m² too low. So the least change is supported only for a change of metal. A single contact angle, fitted to all pairs, does better, at 0.60. Pairs that reacted in the laboratory were left out, though some are allowed here, such as Ti on MgO. The angle was not scored, and the height and the barrier are unchecked. Three pairs that were found later, on Y₂O₃ and BaTiO₃, were missed by 0.4 to 0.6 J/m², and leave those figures nearly as they are. Only 16 of the listed crystals were compared, so the rest are unchecked, as are films of Sb, Bi and compounds.", "properties": {"work of adhesion": {"bar": "missed, with an error in a change of 0.73 J/m² where at most 0.45 was allowed, and 73% of signs right where 80% were needed", "least_change_taken_as_resolved": "0.8 J/m²"}}, "failed": {"a work of adhesion's change between two substrates": "an error in a change of 0.68 J/m², against a bar of 0.45 and 0.60 for predicting no change"}}, "work_of_adhesion_J_per_m2": 1.27, "work_to_part_J_per_m2": 1.27, "work_to_part_before_sides_relax_J_per_m2": 1.99, "work_to_part_by_PET_MAD_J_per_m2": 1.13, "given_back_as_sides_relax_J_per_m2": {"film": 0.11, "ceramic": 0.61}, "contact_angle_degrees": 127, "metal_surface_energy_J_per_m2": 3.21, "ceramic_surface_energy_mean_of_both_faces_J_per_m2": 0.84, "first_layer_above_highest_ceramic_atom_angstrom": 2.18, "first_layer_to_nearest_ceramic_atom": {"Re–F": {"least_angstrom": 2.08, "mean_angstrom": 2.83, "film_atoms": 16, "film_atoms_near_the_least": 6, "near_means_within_angstrom": 0.35}, "Re–Cd": {"least_angstrom": 2.75, "mean_angstrom": 3.18, "film_atoms": 16, "film_atoms_near_the_least": 8, "near_means_within_angstrom": 0.35}}, "in_the_top_angstrom_of_a_cell_of_the_bare_face": "2 F and 1 Cd", "area_angstrom2": 101.7, "film_principal_strains": [-0.0054, -0.0255], "angle_as_laid_between_film_shortest_in_plane_bond_and_face_shortest_repeat_degrees": 29.5, "k_mesh": [5, 2, 1], "electron_barrier_with_HSE06_edges_eV": 1.03, "ceramic_HSE06_gap_on_its_mesh_eV": 5.28, "barrier_range_over_the_middle_atoms_eV": 0.91, "barrier_definition": "The bulk's HSE06 conduction edge, lined up on the electrostatic potential at the slab's middle atoms, less the slab's r²SCAN+rVV10 Fermi level. The range is the span of those atoms' line-ups. That span is between single sites of a thin, relaxed slab, and isn't the mean's error. In 173 test designs the innermost atoms alone moved the mean by at most about 0.25 eV.", "bulk_HSE06_and_r2SCAN_edges_seconds_on_16_CPUs": 9, "crystals": ["CdF₂ is indexed in Fm-3m, with a = 5.364 Å, as DFT relaxed it. It started from the Crystallography Open Database's entry 9009006, which PET-MAD relaxed first."], "structure_relaxed_by_PET_MAD": {"cell_angstrom": [[0.0, 5.364, 0.0], [-18.966, 0.0, 0.0], [0.0, 0.0, 27.814]], "elements": ["F", "F", "F", "F", "F", "F", "F", "F", "F", "F", "Cd", "Cd", "Cd", "Cd", "Cd", "F", "F", "F", "F", "F", "F", "F", "F", "F", "F", "Cd", "Cd", "Cd", "Cd", "Cd", "F", "F", "F", "F", "F", "F", "F", "F", "F", "F", "Cd", "Cd", "Cd", "Cd", "Cd", "F", "F", "F", "F", "F", "F", "F", "F", "F", "F", "Cd", "Cd", "Cd", "Cd", "Cd", "F", "F", "F", "F", "F", "F", "F", "F", "F", "F", "Cd", "Cd", "Cd", "Cd", "Cd", "Re", "Re", "Re", "Re", "Re", "Re", "Re", "Re", "Re", "Re", "Re", "Re", "Re", "Re", "Re", "Re", "Re", "Re", "Re", "Re", "Re", "Re", "Re", "Re", "Re", "Re", "Re", "Re", "Re", "Re", "Re", "Re", "Re", "Re", "Re", "Re", "Re", "Re", "Re", "Re", "Re", "Re", "Re", "Re", "Re", "Re", "Re", "Re", "Re", "Re", "Re", "Re", "Re", "Re", "Re", "Re", "Re", "Re", "Re", "Re", "Re", "Re", "Re", "Re"], "positions_angstrom": [[-13.277, 4.088, 5.5], [-9.483, 4.088, 5.5], [-5.69, 4.088, 5.5], [-1.897, 4.088, 5.5], [-17.07, 4.088, 5.5], [-13.277, 1.272, 5.5], [-9.484, 1.272, 5.5], [-5.691, 1.272, 5.5], [-1.898, 1.272, 5.5], [-17.07, 1.272, 5.5], [-15.174, 5.362, 5.67], [-11.38, 5.362, 5.67], [-7.587, 5.362, 5.67], [-3.794, 5.362, 5.67], [-0.001, 5.362, 5.67], [-15.173, 1.361, 7.457], [-11.38, 1.361, 7.457], [-7.587, 1.361, 7.457], [-3.794, 1.361, 7.457], [-0.0, 1.361, 7.457], [-15.173, 4.0, 7.458], [-11.38, 4.0, 7.458], [-7.587, 4.0, 7.458], [-3.794, 4.0, 7.458], [-0.0, 4.0, 7.458], [-13.277, 2.681, 7.365], [-9.483, 2.681, 7.365], [-5.69, 2.681, 7.365], [-1.897, 2.681, 7.365], [-17.07, 2.681, 7.365], [-13.276, 4.023, 9.329], [-9.483, 4.023, 9.329], [-5.69, 4.023, 9.329], [-1.897, 4.023, 9.329], [-17.07, 4.023, 9.329], [-13.276, 1.341, 9.329], [-9.483, 1.341, 9.329], [-5.69, 1.341, 9.329], [-1.897, 1.341, 9.329], [-17.07, 1.341, 9.329], [-15.173, 0.0, 9.329], [-11.38, 0.0, 9.329], [-7.586, 0.0, 9.329], [-3.793, 0.0, 9.329], [0.0, 0.0, 9.329], [-15.329, 1.309, 11.252], [-11.388, 1.334, 11.172], [-7.423, 1.33, 11.252], [-3.818, 1.414, 11.305], [0.029, 1.415, 11.333], [-15.115, 3.995, 11.248], [-11.377, 3.939, 11.492], [-7.634, 4.023, 11.256], [-3.764, 4.066, 11.277], [-0.042, 4.07, 11.28], [-13.286, 2.599, 11.188], [-9.463, 2.609, 11.18], [-5.716, 2.741, 11.19], [-1.899, 2.712, 11.192], [-17.042, 2.735, 11.191], [-13.763, 3.268, 13.479], [-8.972, 3.266, 13.472], [-5.701, 4.054, 13.196], [-1.92, 4.097, 13.33], [-17.066, 4.058, 13.176], [-13.311, 0.832, 12.716], [-9.445, 0.82, 12.65], [-5.816, 1.531, 13.474], [-1.934, 1.521, 13.317], [-16.864, 1.543, 13.506], [-15.202, 5.293, 13.085], [-11.366, 5.357, 13.169], [-7.549, 5.33, 13.103], [-3.842, 5.435, 13.042], [0.027, 5.43, 13.065], [-23.216, 5.544, 15.761], [-23.228, 2.86, 15.702], [-20.861, 4.185, 15.527], [-18.518, 5.544, 15.766], [-20.86, 1.519, 15.525], [-18.503, 2.866, 15.716], [-16.192, 4.198, 15.645], [-13.752, 5.624, 15.672], [-16.186, 1.525, 15.56], [-13.738, 2.914, 15.505], [-11.386, 4.226, 15.711], [-9.029, 5.608, 15.679], [-11.372, 1.55, 15.696], [-9.029, 2.916, 15.49], [-25.538, 4.185, 15.647], [-25.547, 1.524, 15.564], [-24.041, 4.194, 17.858], [-24.056, 1.53, 17.831], [-21.637, 2.86, 17.753], [-19.307, 4.198, 17.838], [-21.627, 5.542, 17.789], [-19.311, 1.529, 17.844], [-16.91, 2.854, 17.801], [-14.539, 4.2, 17.735], [-16.885, 5.555, 17.806], [-14.55, 1.542, 17.788], [-12.208, 2.872, 17.835], [-9.786, 4.195, 17.78], [-12.176, 5.556, 17.84], [-9.797, 1.54, 17.825], [-26.417, 2.854, 17.72], [-26.39, 5.547, 17.782], [-23.231, 5.544, 20.089], [-23.231, 2.862, 20.089], [-20.86, 4.203, 20.089], [-18.489, 5.544, 20.089], [-20.86, 1.52, 20.089], [-18.489, 2.862, 20.089], [-16.118, 4.203, 20.089], [-13.748, 5.544, 20.089], [-16.118, 1.52, 20.089], [-13.748, 2.862, 20.089], [-11.377, 4.203, 20.089], [-9.006, 5.544, 20.089], [-11.377, 1.52, 20.089], [-9.006, 2.862, 20.089], [-25.601, 4.203, 20.089], [-25.601, 1.52, 20.089], [-24.021, 4.203, 22.314], [-24.021, 1.52, 22.314], [-21.65, 2.862, 22.314], [-19.279, 4.203, 22.314], [-21.65, 5.544, 22.314], [-19.279, 1.52, 22.314], [-16.908, 2.862, 22.314], [-14.538, 4.203, 22.314], [-16.908, 5.544, 22.314], [-14.538, 1.52, 22.314], [-12.167, 2.862, 22.314], [-9.796, 4.203, 22.314], [-12.167, 5.544, 22.314], [-9.796, 1.52, 22.314], [-26.392, 2.862, 22.314], [-26.392, 5.544, 22.314]]}, "structure_relaxed_by_DFT": {"cell_angstrom": [[0.0, 5.364, 0.0], [-18.966, 0.0, 0.0], [0.0, 0.0, 27.814]], "elements": ["F", "F", "F", "F", "F", "F", "F", "F", "F", "F", "Cd", "Cd", "Cd", "Cd", "Cd", "F", "F", "F", "F", "F", "F", "F", "F", "F", "F", "Cd", "Cd", "Cd", "Cd", "Cd", "F", "F", "F", "F", "F", "F", "F", "F", "F", "F", "Cd", "Cd", "Cd", "Cd", "Cd", "F", "F", "F", "F", "F", "F", "F", "F", "F", "F", "Cd", "Cd", "Cd", "Cd", "Cd", "F", "F", "F", "F", "F", "F", "F", "F", "F", "F", "Cd", "Cd", "Cd", "Cd", "Cd", "Re", "Re", "Re", "Re", "Re", "Re", "Re", "Re", "Re", "Re", "Re", "Re", "Re", "Re", "Re", "Re", "Re", "Re", "Re", "Re", "Re", "Re", "Re", "Re", "Re", "Re", "Re", "Re", "Re", "Re", "Re", "Re", "Re", "Re", "Re", "Re", "Re", "Re", "Re", "Re", "Re", "Re", "Re", "Re", "Re", "Re", "Re", "Re", "Re", "Re", "Re", "Re", "Re", "Re", "Re", "Re", "Re", "Re", "Re", "Re", "Re", "Re", "Re", "Re"], "positions_angstrom": [[-13.277, 4.088, 5.5], [-9.483, 4.088, 5.5], [-5.69, 4.088, 5.5], [-1.897, 4.088, 5.5], [-17.07, 4.088, 5.5], [-13.277, 1.272, 5.5], [-9.484, 1.272, 5.5], [-5.691, 1.272, 5.5], [-1.898, 1.272, 5.5], [-17.07, 1.272, 5.5], [-15.174, 5.362, 5.67], [-11.38, 5.362, 5.67], [-7.587, 5.362, 5.67], [-3.794, 5.362, 5.67], [-0.001, 5.362, 5.67], [-15.173, 1.361, 7.457], [-11.38, 1.361, 7.457], [-7.587, 1.361, 7.457], [-3.794, 1.361, 7.457], [-0.0, 1.361, 7.457], [-15.173, 4.0, 7.458], [-11.38, 4.0, 7.458], [-7.587, 4.0, 7.458], [-3.794, 4.0, 7.458], [-0.0, 4.0, 7.458], [-13.277, 2.681, 7.365], [-9.483, 2.681, 7.365], [-5.69, 2.681, 7.365], [-1.897, 2.681, 7.365], [-17.07, 2.681, 7.365], [-13.276, 4.023, 9.329], [-9.483, 4.023, 9.329], [-5.69, 4.023, 9.329], [-1.897, 4.023, 9.329], [-17.07, 4.023, 9.329], [-13.276, 1.341, 9.329], [-9.483, 1.341, 9.329], [-5.69, 1.341, 9.329], [-1.897, 1.341, 9.329], [-17.07, 1.341, 9.329], [-15.173, 0.0, 9.329], [-11.38, 0.0, 9.329], [-7.586, 0.0, 9.329], [-3.793, 0.0, 9.329], [0.0, 0.0, 9.329], [-15.363, 1.321, 11.217], [-11.383, 1.482, 11.07], [-7.418, 1.333, 11.2], [-3.834, 1.385, 11.273], [0.036, 1.387, 11.29], [-15.123, 3.992, 11.211], [-11.386, 4.009, 11.42], [-7.65, 4.002, 11.201], [-3.735, 4.056, 11.216], [-0.064, 4.056, 11.226], [-13.3, 2.617, 11.212], [-9.458, 2.617, 11.206], [-5.715, 2.732, 11.239], [-1.905, 2.703, 11.258], [-17.058, 2.736, 11.248], [-13.721, 3.073, 13.425], [-8.952, 3.028, 13.42], [-5.7, 4.136, 12.99], [-1.92, 4.073, 13.257], [-17.087, 4.142, 13.032], [-13.283, 0.56, 12.331], [-9.487, 0.525, 12.292], [-5.956, 1.573, 13.426], [-1.923, 1.468, 13.239], [-16.812, 1.579, 13.462], [-15.162, 5.291, 13.089], [-11.381, 5.394, 13.154], [-7.602, 5.312, 13.086], [-3.835, 5.407, 13.05], [-0.017, 5.405, 13.064], [-23.198, 5.545, 15.763], [-23.211, 2.867, 15.695], [-20.846, 4.194, 15.564], [-18.478, 5.542, 15.759], [-20.846, 1.505, 15.558], [-18.476, 2.87, 15.698], [-16.134, 4.212, 15.687], [-13.734, 5.576, 15.671], [-16.161, 1.51, 15.567], [-13.723, 2.89, 15.511], [-11.355, 4.203, 15.71], [-9.019, 5.564, 15.663], [-11.362, 1.522, 15.686], [-8.997, 2.889, 15.492], [-25.553, 4.204, 15.679], [-25.539, 1.521, 15.575], [-24.029, 4.202, 17.825], [-24.044, 1.524, 17.802], [-21.643, 2.862, 17.731], [-19.289, 4.202, 17.784], [-21.63, 5.544, 17.766], [-19.293, 1.525, 17.785], [-16.902, 2.848, 17.778], [-14.526, 4.198, 17.738], [-16.88, 5.554, 17.799], [-14.534, 1.538, 17.729], [-12.193, 2.867, 17.792], [-9.782, 4.198, 17.765], [-12.157, 5.552, 17.801], [-9.787, 1.544, 17.753], [-26.402, 2.854, 17.724], [-26.39, 5.55, 17.758], [-23.216, 5.548, 20.089], [-23.216, 2.866, 20.089], [-20.845, 4.207, 20.089], [-18.475, 5.548, 20.089], [-20.845, 1.525, 20.089], [-18.475, 2.866, 20.089], [-16.104, 4.207, 20.089], [-13.733, 5.548, 20.089], [-16.104, 1.525, 20.089], [-13.733, 2.866, 20.089], [-11.362, 4.207, 20.089], [-8.992, 5.548, 20.089], [-11.362, 1.525, 20.089], [-8.992, 2.866, 20.089], [-25.587, 4.207, 20.089], [-25.587, 1.525, 20.089], [-24.006, 4.207, 22.314], [-24.006, 1.525, 22.314], [-21.636, 2.866, 22.314], [-19.265, 4.207, 22.314], [-21.636, 5.548, 22.314], [-19.265, 1.525, 22.314], [-16.894, 2.866, 22.314], [-14.523, 4.207, 22.314], [-16.894, 5.548, 22.314], [-14.523, 1.525, 22.314], [-12.152, 2.866, 22.314], [-9.782, 4.207, 22.314], [-12.152, 5.548, 22.314], [-9.782, 1.525, 22.314], [-26.377, 2.866, 22.314], [-26.377, 5.548, 22.314]]}, "notes_on_the_results": {"warnings": ["The ceramic's top, from which the height is taken, is at its highest F, and 0.31 Å above the bare face's. Of the atoms in its outer 1 Å, 5 of 10 F have risen by 0.10 to 0.31 Å, 3 of 5 Cd have risen by 0.10 to 0.17 Å and 4 of 10 F have sunk by 0.12 to 0.86 Å. The rest have kept their heights within 0.1 Å."]}, "run_times": ["search of a film's placings with PET-MAD (139 atoms): 325 s on 16 vCPUs (AMD EPYC).", "r²SCAN+rVV10 relaxation of a slab, 5 runs (64 to 139 atoms): 35 to 923 s each on 16 vCPUs (AMD EPYC).", "r²SCAN+rVV10 levels of a slab (139 atoms): 179 s on 16 vCPUs (AMD EPYC)."]}